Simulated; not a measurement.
{"formula": "YPd3", "space_group": "Pm-3m", "property": "relaxed structure and ground state", "method": {"name": "LAK", "program": "VASP 6.6.1", "in_general": "The crystal is relaxed with density functional theory in VASP, a plane-wave PAW code, using LAK, a meta-GGA functional, with spin. DFT starts from a learned potential's guess (PET-MAD or PET-OMat) where that lies near the starting structure, and from the starting structure too where the guess goes far. A few collinear magnetic orders are tried wherever a moment survives, and the relaxation keeps the starting symmetry unless such an order lowers it. All this is at 0 K, for perfectly ordered crystals, without zero-point energy, spin–orbit coupling, a Hubbard U or long-range dispersion forces. VASP gives the energies, forces and stresses, and our own optimiser moves the atoms and the cell, with the stress corrected for the finite cutoff."}, "values": {"volume_Å3_per_atom": 18.47, "density_g_per_cm3": 9.17, "formation_energy_eV_per_atom": -0.791, "band_gap_eV": 0.0, "magnetic_order": "none"}, "structure": {"cell": {"a": 4.196}, "sites": [["Y", "1a", 0, 0, 0], ["Pd", "3c", 0, 0.5, 0.5]], "relaxed_in": "LAK", "starting_structure": "a measured one from the Crystallography Open Database", "before_relaxation": {"space_group": "Pm-3m", "cell": {"a": 4.068}, "sites": [["Y", "1a", 0, 0, 0], ["Pd", "3c", 0, 0.5, 0.5]]}}, "measured": ["Measured at an unlisted temperature: a = 4.068 Å (Loebich and Raub, Journal of the Less-Common Metals 30, 47, 1973; COD 1522384). The relaxed volume is 9.7% larger."], "notes_on_the_results": {"notes": ["Relaxed YPd₃: space group Pm-3m, 4 atoms in the primitive cell, 18.47 Å³ per atom, 9.17 g/cm³", "Neighbours: Y has 12 Pd at 2.97 Å [cuboctahedron]. Pd has 4 Y at 2.97 Å and 8 Pd at 2.97 Å [cuboctahedron].", "Formation energy: −0.791 eV per atom, from hcp Y (space group P6_3/mmc, ferromagnetic in LAK, unlike the real metal) and fcc Pd (space group Fm-3m, ferromagnetic in LAK, unlike the real metal).", "Magnetism: no moments. No lower state came from starting with parallel spins.", "Band gap (LAK): none, so it is a metal. The density of states at the Fermi level, averaged over about 0.1 eV, is 0.27 per eV per atom."]}, "run_times": {"this_calculation": ["VASP, LAK single point, 3 runs (4 atoms, light settings): from 51 s (500 k-points) to 87 s (500 k-points, spin-polarised) on 4 vCPUs (AMD EPYC), summing to 3.2 min.", "The learned potential PET-OMat, finite-difference Hessian to precondition DFT's relaxation, 2 runs (4 atoms): 8 to 10 s each on 4 vCPUs (AMD EPYC).", "VASP, LAK relaxation (4 atoms, 250 k-points, 4 steps): 3.1 min on 4 vCPUs (AMD EPYC).", "VASP, LAK relaxation (4 atoms, 1,458 k-points, 3 steps): 2.9 min on 16 vCPUs (AMD EPYC).", "VASP, LAK single point with band energies (4 atoms, 686 k-points, bands at 78 k-points): 3.4 min on 4 vCPUs (AMD EPYC).", "Together these used 86 vCPU-minutes."]}}